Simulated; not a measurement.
{"formula": "Na2CaHfH8", "space_group": "I-4", "property": "orbital make-up of the electronic states", "method": {"name": "r²SCAN, with Löwdin's projections of the states", "program": "our DFT code", "known_error": "In our tests on 61 crystals, our DFT code and VASP agreed within 0.05 eV on a centre and 1 point on a share nine times in ten, but another choice of orbitals often changes a share by 10 to 60% of itself, and typically moves a centre by 0.1 eV, or by 0.3 for an early metal's d and 0.7 for a metal's p."}, "notes": ["Our DFT code projects the states on free atoms' orbitals, made orthogonal by Löwdin's method, and our own script averages over energy, so counts and shares are approximate.", "A shell's centre is the mean energy of the middle 80% of its filled states, over all its element's atoms, and its marks are the means around their 10% and 90% points. Its count includes its share of the bonds, so a formally empty shell has one too.", "Energies are from the valence-band top, and states are counted down to −12 eV, or −17 for Hf 5d. A shell may have gaps between its marks, so its centre is a mean and needn't be a level. Weight in a distant band can pull a mark far out, and the centre too.", "The shares of the highest filled and the lowest empty state are means over any states that are degenerate with them. Those within 0.3 eV can differ, since a flatter band nearby can outweigh that state.", "The rest of the states lies in shells that aren't named, such as most elements' outer s, or in no orbital, as between the atoms. Most metals' empty p shells aren't projected on, so their neighbours' counts and shares take in part of that weight.", "The empty d shell of Ca is projected on for the shares, and not for the counts.", "The d shell of Ca is wide enough to take in part of the neighbours' states, so its weight in the filled states can be too high.", "These states are calculated without spin–orbit coupling, which would split Hf 5d.", "The remaining notes are on the crystal's structure and ground state.", "The gap in r²SCAN is typically 20 to 30% too narrow, by our tests."], "values": {"filled_shells": {"Hf 5d": {"electrons_per_atom": 2.9, "centre_eV": -1.02, "lower_mark_eV": -1.9, "upper_mark_eV": -0.2}, "H 1s": {"electrons_per_atom": 1.4, "centre_eV": -1.37, "lower_mark_eV": -3.5, "upper_mark_eV": -0.3}}, "shares_within_0.3_eV_of_the_valence_band_top_percent": {"H 1s": 65, "Hf 5d": 27, "Ca 3d": 6, "the rest": 2}, "shares_within_0.3_eV_of_the_conduction_band_bottom_percent": {"Hf 5d": 76, "Ca 3d": 11, "H 1s": 2, "the rest": 11}, "shares_of_the_highest_filled_state_percent": {"H 1s": 68, "Hf 5d": 25, "Ca 3d": 5, "the rest": 2}, "shares_of_the_lowest_empty_state_percent": {"Hf 5d": 74, "Ca 3d": 12, "H 1s": 1, "the rest": 13}}, "structure": {"cell": {"a": 5.398, "c": 9.723}, "sites": [["Na", "2a", 0, 0, 0], ["Na", "2c", 0, 0.5, 0.25], ["Ca", "2b", 0, 0, 0.5], ["Hf", "2d", 0, 0.5, 0.75], ["H", "8g", 0.1415, 0.3398, 0.9127], ["H", "8g", 0.1906, 0.2145, 0.6807]], "relaxed_in": "r²SCAN", "starting_structure": "a calculated one, made by putting other elements into a structure from the Materials Project or the Crystallography Open Database and relaxing it with the learned potential PET-OMat"}, "ground_state": {"method": "r²SCAN", "program": "our DFT code", "energy_above_hull_meV_per_atom": 69, "magnetic_order": "none"}, "run_times": {"this_property": ["Our DFT code, r²SCAN single point with density of states, 2 runs (12 atoms, 6×6×6 k-mesh, 12×12×12 k-mesh for the density of states): 11 to 13 s each on 16 vCPUs (AMD EPYC).", "Of these, the runs added for the analysis of the shells (methods run: r²SCAN) used 3.5 vCPU-minutes.", "Of these, the runs added for the analysis of the band edges (methods run: r²SCAN) used 2.9 vCPU-minutes.", "A calculation may also rest on runs that weren't added for it."]}}